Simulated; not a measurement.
{"formula": "Zr3MnFe8", "space_group": "R3m", "property": "orbital make-up of the electronic states", "method": {"name": "r²SCAN, with Löwdin's projections of the states", "program": "our DFT code", "known_error": "In our tests on 61 crystals, our DFT code and VASP agreed within 0.05 eV on a centre and 1 point on a share nine times in ten, but another choice of orbitals often changes a share by 10 to 60% of itself, and typically moves a centre by 0.1 eV, or by 0.3 for an early metal's d and 0.7 for a metal's p."}, "notes": ["Our DFT code projects the states on free atoms' orbitals, made orthogonal by Löwdin's method, and our own script averages over energy, so counts and shares are approximate.", "A shell's centre is the mean energy of the middle 80% of its filled states, over all its element's atoms, and its marks are the means around their 10% and 90% points. Its count includes its share of the bonds, so a formally empty shell has one too.", "Energies are from the Fermi level, and states are counted down to −12 eV, or −17 for Zr 4d. A shell may have gaps between its marks, so its centre is a mean and needn't be a level. Weight in a distant band can pull a mark far out, and the centre too.", "Densities of states are of both spins, and are converged to about 5%, except beside narrow peaks and in dips. Those at the Fermi level are averaged over about 0.1 eV, so beside a steep edge they take in its tail.", "The rest of the states lies in shells that aren't named, such as most elements' outer s, or in no orbital, as between the atoms. Most metals' empty p shells aren't projected on, so their neighbours' counts and shares take in part of that weight.", "The remaining notes are on the crystal's structure and ground state.", "r²SCAN can give a metal moments that are too large, or that the real one lacks, and can choose the wrong order."], "values": {"filled_shells": {"Zr 4d": {"electrons_per_atom": 3.2, "centre_eV": -2.28, "lower_mark_eV": -4.4, "upper_mark_eV": -0.7}, "Mn 3d": {"electrons_per_atom": 5.6, "centre_eV": -2.3, "lower_mark_eV": -3.8, "upper_mark_eV": -0.9}, "Fe 3d": {"electrons_per_atom": 6.8, "centre_eV": -2.39, "lower_mark_eV": -4.1, "upper_mark_eV": -0.8}}, "states_at_the_fermi_level_per_eV_per_atom": 0.4, "mean_states_per_eV_per_atom_in_ranges_from_the_fermi_level": {"−1.5 to 0 eV": 1.27, "−0.3 to 0 eV": 0.25, "0 to 0.3 eV": 0.51, "0 to 1.5 eV": 0.83}, "shares_at_the_fermi_level_percent": {"Fe 3d": 55, "Zr 4d": 20, "Mn 3d": 3, "the rest": 21}, "states_at_the_fermi_level_per_eV_per_atom_of_its_element": {"Zr 4d": 0.33, "Mn 3d": 0.15, "Fe 3d": 0.33}}, "structure": {"cell": {"a": 4.955, "c": 24.301}, "sites": [["Zr", "3a", 0, 0, 0], ["Zr", "3a", 0, 0, 0.1284], ["Zr", "3a", 0, 0, 0.5081], ["Mn", "3a", 0, 0, 0.6291], ["Fe", "3a", 0, 0, 0.3156], ["Fe", "3a", 0, 0, 0.8159], ["Fe", "9b", 0.1675, 0.8325, 0.3983], ["Fe", "9b", 0.1672, 0.8328, 0.9]], "relaxed_in": "r²SCAN", "starting_structure": "a calculated one, made by putting other elements into a structure from the Materials Project or the Crystallography Open Database and relaxing it with the learned potential PET-OMat"}, "ground_state": {"method": "r²SCAN", "program": "our DFT code", "energy_above_hull_meV_per_atom": 0, "magnetic_order": "ferrimagnetic"}, "notes_on_the_results": {"notes": ["Within 1.5 eV of the Fermi level the density of states, per eV and atom and averaged over about 0.1 eV, is highest (1.96) at the lower end of that range. Within 1.5 eV of the Fermi level it is lowest (0.22) at −0.20 eV."]}, "run_times": {"this_property": ["Our DFT code, r²SCAN single point with density of states (12 atoms, 9×9×9 k-mesh, 16×16×16 k-mesh for the density of states, spin-polarised): 2.9 min on 16 vCPUs (AMD EPYC)."]}}